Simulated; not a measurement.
{"formula": "Sc6CO3N2", "space_group": "C2/m", "property": "relaxed structure and formation energy", "method": {"name": "r²SCAN", "program": "dft", "known_error": "On compounds other than oxides and halides in our tests, it missed measured formation enthalpies by 0.06 eV per atom and volumes by 1.6% on average. Its competing phases and elements may have used one too. Put on one zero, their energies agreed within 0.13 meV per atom in nine of ten, but about one magnetic run in fifty ended in another state."}, "notes": ["A learned potential took the relaxation's first steps, and DFT finished it. No distortion of lower symmetry was looked for, except any that an order of spins or orbitals brings, so the crystal may be unstable against one.", "The hull is built from a list of measured and predicted phases of these elements, in the same method. Most of those were relaxed by a learned potential and then loosely by DFT, which in a few left the potential's cell as it was.", "In our tests the cohesive energies of 22 transition metals missed by 0.4 eV per atom on average, and a compound carries its elements' errors in proportion.", "The states at the Fermi level are averaged over about 0.1 eV.", "A label such as Sc1 counts that element's sites, in the structure's order.", "The formation energy is relative to hcp Sc (ferromagnetic in r²SCAN, unlike the real metal; the moments lower that metal by about 40 meV per Sc atom), graphite, O₂ molecules and N₂ molecules.", "Our list of phases has no other structure of this formula, so none was compared."], "values": {"formation_energy_eV_per_atom": -2.581, "energy_above_hull_meV_per_atom": 0, "cohesive_energy_eV_per_atom": 6.74, "band_gap_eV": 0.0, "states_at_fermi_level_per_eV_per_atom": 0.22, "unenhanced_sommerfeld_coefficient_mJ_per_K2_per_mol_of_atoms": 0.51, "density_g_per_cm3": 4.34, "volume_Å3_per_atom": 11.4, "magnetic_order": "none", "dimensions_of_bonding": 3, "is_polar": false, "nearest_neighbours_Å": {"Sc–C": 2.22, "Sc–N": 2.22, "Sc–O": 2.28}, "neighbours": {"Sc1": "1 C at 2.22 Å, 2 N at 2.22 Å and 3 O at 2.28 Å [ScCN₂O₃ octahedron]", "Sc2": "1 C at 2.22 Å, 2 N at 2.22 Å and 3 O at 2.28 Å [ScCN₂O₃ octahedron]", "C": "6 Sc at 2.22 Å", "O1": "6 Sc at 2.28 Å", "O2": "6 Sc at 2.28 Å", "N": "6 Sc at 2.22 Å"}, "shortest_distances_of_other_pairs_Å": {"Sc–Sc": 3.09}, "lowest_mixture_of_other_formulas": [{"formula": "Sc3CO2", "space_group": "Immm", "share_of_atoms": 0.5, "formation_energy_eV_per_atom": -2.558, "structure_is_from": "Alexandria"}, {"formula": "Sc3ON2", "space_group": "Immm", "share_of_atoms": 0.5, "formation_energy_eV_per_atom": -2.604, "structure_is_from": "Alexandria"}], "energy_above_that_mixture_meV_per_atom": 0}, "structure": {"cell": {"a": 5.509, "b": 9.544, "c": 5.518, "beta": 109.42}, "sites": [["Sc", "4i", 0.2533, 0, 0.7605], ["Sc", "8j", 0.2462, 0.1665, 0.2391], ["C", "2a", 0, 0, 0], ["O", "2d", 0, 0.5, 0.5], ["O", "4h", 0, 0.167, 0.5], ["N", "4g", 0, 0.3334, 0]], "relaxed_in": "r²SCAN", "before_relaxation": {"source": "a calculated one from the Alexandria database", "space_group": "C2/m", "cell": {"a": 5.539, "b": 9.596, "c": 5.548, "beta": 109.4}, "sites": [["Sc", "4i", 0.2532, 0, 0.7607], ["Sc", "8j", 0.2461, 0.1665, 0.2388], ["C", "2a", 0, 0, 0], ["O", "2d", 0, 0.5, 0.5], ["O", "4h", 0, 0.1669, 0.5], ["N", "4g", 0, 0.3334, 0]]}}, "notes_on_the_results": {"notes": ["Through its 1 C, 3 O and 2 N, each Sc shares edges with 12 Sc, and corners with 6 Sc (Sc–C/N/O–Sc 180°).", "The relaxed crystal is itself among the listed phases, one from Alexandria.", "No lower state came from starting with parallel spins."]}, "run_times": {"relaxation_and_ground_state": ["The learned potential PET-MAD, first guess at the structure, which DFT may not use (12 atoms): 14 s on 4 vCPUs (Intel Xeon).", "r²SCAN single point, 2 runs (12 atoms): 15 s (84 k-points, spin-polarised) and 15 s (294 k-points, light settings) on 4 vCPUs (AMD EPYC).", "r²SCAN single point, 3 runs (12 atoms): from 11 s to 14 s (both of those: 294 k-points, spin-polarised, light settings) on 16 vCPUs (AMD EPYC), summing to 38 s.", "r²SCAN relaxation, 2 runs (12 atoms): 9 s (288 k-points, 5 steps) and 22 s (9×9×9 k-mesh, 4 steps) on 16 vCPUs (AMD EPYC).", "r²SCAN single point with band energies (12 atoms, 288 k-points, bands at 476 k-points): 17 s on 16 vCPUs (AMD EPYC).", "Together these used 26 vCPU-minutes."]}}